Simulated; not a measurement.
{"formula": "Ca6GaAl", "space_group": "I4/mmm", "property": "Bader charges", "method": {"name": "r²SCAN, with Bader's analysis of the density", "program": "our DFT code", "known_error": "In our tests on over 100 crystals, our DFT code's and VASP's mean charges of an element differed by 0.01 e in the median, and by about 0.3 e at most, in perchlorates, where our DFT code's match a calculation with all the electrons."}, "notes": ["Sites are numbered by element in the order of the structure's list, and are given only where an element's atoms differ by 0.05 e or more.", "A Bader charge is not an oxidation state: in a salt it's usually smaller, and in an alloy it also counts how the atoms share the space.", "Our own script averages the atoms' charges, and gives any maximum of the density on a bond between two like atoms of a non-metal or metalloid to those atoms.", "Electrons between the atoms, as in an electride, count as an atom's unless the density has a maximum there."], "structure": {"cell": {"a": 5.314, "c": 19.109}, "sites": [["Ca", "4e", 0, 0, 0.251], ["Ca", "8g", 0, 0.5, 0.0933], ["Ga", "2a", 0, 0, 0], ["Al", "2b", 0, 0, 0.5]], "relaxed_in": "r²SCAN", "starting_structure": "a calculated one from the Alexandria database"}, "values": {"mean_charges_e": {"Ca": 0.71, "Ga": -2.08, "Al": -2.17}, "charges_of_unlike_sites_e": {"Ca1": -0.24, "Ca2": 1.18}, "mean_basin_volumes_Å3": {"Ca": 28.4, "Ga": 48.2, "Al": 51.3}}, "ground_state": {"method": "r²SCAN", "program": "our DFT code", "energy_above_hull_meV_per_atom": 66, "magnetic_order": "none"}, "run_times": {"this_property": ["Our DFT code, r²SCAN single point with Bader charges (8 atoms, 392 k-points): 21 s on 4 vCPUs (AMD EPYC)."]}}